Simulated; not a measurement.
{"series": "Loss of H from GeHₙBr₄₋ₙ as a radical, in the gas", "what_changes": "the number of H ligands, n", "about": "These values are gathered from the members' own records, and the series may have further members that aren't given here. A pair of members is compared in the methods that have both. The methods disagree on it if two put it in opposite orders, each by more than any stated margin, and it's otherwise too close to tell if one is within that margin. Signs are counted likewise. A percentage is null where the mean size is within the margin. Agreement between methods doesn't show that they're right.", "quantities": [{"quantity": "the reaction's enthalpy at 298 K, in kJ/mol", "methods_and_checks": ["Single points, in Gaussian bases, on PBE0-D3(BJ) structures, with shared vibrational and spin–orbit terms. CCSD(T) is in a triple-zeta basis, with MP2's correction to quadruple zeta. A member may never have been made. The check that follows covers only the members that are marked as within it. On 36 measured main-group bond enthalpies (nearly all to H, halogens or alkyls, and none of them to Ga or In), ωB97M-V is off by a mean of 10 kJ/mol (3.1%), and passes the marks that were set beforehand."], "members": [{"member": "GeHBr3", "note": "It's within the check.", "ωB97M-V": 310.8, "PBE0-D3(BJ)": 297.6, "r²SCAN-D4": 296.2, "ωB97M(2)": 319.3, "CCSD(T)": 322.5}, {"member": "GeH2Br2", "note": "It's within the check.", "ωB97M-V": 326.7, "PBE0-D3(BJ)": 314.8, "r²SCAN-D4": 314.2, "ωB97M(2)": 334.4, "CCSD(T)": 336.9}, {"member": "GeH3Br", "note": "It's within the check.", "ωB97M-V": 340.7, "PBE0-D3(BJ)": 330.3, "r²SCAN-D4": 331.2, "ωB97M(2)": 347.5, "CCSD(T)": 348.9}, {"member": "GeH4", "note": "It's within the check.", "ωB97M-V": 350.8, "PBE0-D3(BJ)": 341.4, "r²SCAN-D4": 343.3, "ωB97M(2)": 356.0, "CCSD(T)": 356.4}], "agreement": {"margin": 4.0, "all methods": {"on_each_member's_sign": {"agree": 4, "disagree": 0}, "on_each_pair's_order": {"agree": 6, "disagree": 0}}, "PBE0-D3(BJ) against ωB97M-V": {"on_each_member's_sign": {"agree": 4, "disagree": 0}, "on_each_pair's_order": {"agree": 6, "disagree": 0}, "mean_difference": -11.2, "mean_absolute_difference_as_percent_of_the_mean_size": 3.4, "mean_absolute_difference_in_changes_between_members_as_percent_of_their_mean_size": 9.6}, "r²SCAN-D4 against ωB97M-V": {"on_each_member's_sign": {"agree": 4, "disagree": 0}, "on_each_pair's_order": {"agree": 6, "disagree": 0}, "mean_difference": -11.0, "mean_absolute_difference_as_percent_of_the_mean_size": 3.3, "mean_absolute_difference_in_changes_between_members_as_percent_of_their_mean_size": 18.1}, "ωB97M(2) against ωB97M-V": {"on_each_member's_sign": {"agree": 4, "disagree": 0}, "on_each_pair's_order": {"agree": 6, "disagree": 0}, "mean_difference": 7.05, "mean_absolute_difference_as_percent_of_the_mean_size": 2.1, "mean_absolute_difference_in_changes_between_members_as_percent_of_their_mean_size": 8.1}, "CCSD(T) against ωB97M-V": {"on_each_member's_sign": {"agree": 4, "disagree": 0}, "on_each_pair's_order": {"agree": 6, "disagree": 0}, "mean_difference": 8.92, "mean_absolute_difference_as_percent_of_the_mean_size": 2.7, "mean_absolute_difference_in_changes_between_members_as_percent_of_their_mean_size": 15.1}}}, {"quantity": "the length of the bond that breaks, in Å", "methods_and_checks": ["Relaxed in PBE0-D3(BJ), in the DFT code. On 33 measured gas-phase bond lengths, PBE0-D3(BJ) is off by a mean of 0.009 Å (0.5%), and passes the marks that were set beforehand."], "members": [{"member": "GeHBr3", "PBE0-D3(BJ)": 1.52}, {"member": "GeH2Br2", "PBE0-D3(BJ)": 1.521}, {"member": "GeH3Br", "PBE0-D3(BJ)": 1.523}, {"member": "GeH4", "PBE0-D3(BJ)": 1.525}]}]}